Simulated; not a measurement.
{"material": "amorphous SiO₂/largely crystalline HfO₂ with an oxide layer of 50% Ra and 50% Th", "family": "dipole layers between amorphous silica and largely crystalline hafnia", "design": {"dopant": "Ra", "codopant": "Th", "share": 50}, "added_cations_1e14_per_cm2": {"Ra": 3.63, "Th": 3.63}, "method": "Learned potentials made this structure. NEP89 quenched the two films, and PET-MAD relaxed them, and then, with every mass set to 25 u, melted the middle of the stack at 5000 K, held it at 3200 K for 4.5 ps, cooled it to 1400 K in 9 ps and then to 100 K, and relaxed it. r²SCAN at 500 eV (PAW, Γ point, dipole correction) then relaxed it for up to 12 steps, towards 0.12 eV/Å. Atoms tagged 0 stayed where the potentials put them, and those tagged 2 moved as one body. The undoped stacks' and crystalline oxides' values were calculated beforehand in the DFT code, with the same PAW files. A threshold shift is the vacuum step of a blank, which is the same stack with a layer of HfO₂, less this stack's.", "check_against_measurements": "This method missed its check: for six elements, differences between mean shifts were 0.32 V off, where 0.25 was allowed and predicting no change gives 0.44. That supports a large change's direction, and not its size. The other quantities are unchecked. No measured shift was compared for Ra. No measured shift was compared for Th.", "limits": "There is no silicon channel, gate metal or fixed charge, and the layer was put at the interface by hand. The potentials have no explicit long-range electrostatics. PET-MAD's energies favour large dipoles more than r²SCAN's do, so it probably exaggerates differences between layers. The slab's free faces can set its gap. The melt's height is fixed by an assumed volume for each oxide, which the added thickness mostly repeats.", "note": "This is one small glass. Its step scatters from glass to glass by 0.6 to 1.2 V, depending on the layer, so only the mean of many is a prediction. A state's shares are as the DFT code divides it among the atoms, and another division would give other shares.", "zero_of_the_shifts": "The blank only adds HfO₂ to HfO₂, which should shift nothing, yet its vacuum step lies 0.26 ± 0.05 V from that of the stack with no layer, for an unknown cause. So the zero of these shifts is unsure by about that much, and those from the blank were mostly more negative than the measured ones.", "threshold_shift_of_all_cells_V": {"mean": -0.759, "standard_error": 0.076, "cells": 128, "mean_from_the_stack_with_no_layer": -0.494}, "r2SCAN": {"vacuum_step_hafnia_less_silica_eV": 0.272, "slab_gap_eV": 3.376, "highest_filled_state_shares": {"Si": 0.0, "O": 0.95, "Hf": 0.04, "Ra": 0.0, "Th": 0.0}, "lowest_empty_state_shares": {"Si": 0.04, "O": 0.54, "Hf": 0.07, "Ra": 0.06, "Th": 0.3}, "threshold_shift_V": -2.364, "largest_force_left_eV_per_angstrom": 0.38, "dopants": {"Ra": {"effective_coordination_number": 6.08, "oxygen_bond_angstrom": 2.814, "share_of_its_oxygens_on_Si": 0.21, "share_of_its_oxygens_on_Hf": 0.83}, "Th": {"effective_coordination_number": 5.82, "oxygen_bond_angstrom": 2.35, "share_of_its_oxygens_on_Si": 0.43, "share_of_its_oxygens_on_Hf": 0.57}}, "Si_O_Si_bridges": 43, "oxygens_on_one_Si": 10, "O_O_bonds": 0}, "structure_from_the_learned_potentials": {"cell_angstrom": [10.5, 10.5, 30.0], "elements": "Si O Si Si Si O O O O Si O O Si O O O O O Si O O Si O O Si Si O Si O Si O O O O Si O O Si O Si O O O Si Si O Si Si Si O Si O O O Si O O O O O O O O Si O O O O O Si O O O Hf Hf Hf Hf Hf Hf O Hf O Hf O O O O O Hf Hf O O O O Hf O O O Hf O O O O O Hf O O O O Hf Hf Hf Hf O O O O O O O O Hf O Hf O O O Hf O O O O Hf O O O O Hf O Hf O O Hf O O O O O Ra Th Ra Th O Ra O O O Th O O O Ra O Th", "tags": "11110110001110111110001100100110001001000111100100111100011001000011011112122121111121212221122221111212121121221211221111211221112211222222122211111111111111111111", "positions_angstrom": [[9.625, 8.623, 11.78], [9.221, 10.166, 11.775], [6.055, 8.23, 11.624], [2.688, 7.934, 9.274], [8.864, 7.868, 6.366], [10.052, 2.125, 11.855], [2.147, 7.385, 10.705], [5.533, 2.681, 6.703], [7.373, 4.471, 6.063], [2.384, 2.802, 8.919], [1.664, 8.984, 14.802], [9.281, 4.091, 10.429], [4.898, 4.37, 11.607], [10.433, 10.126, 8.594], [5.205, 0.434, 10.704], [8.743, 1.287, 9.751], [9.402, 8.027, 10.26], [3.166, 1.589, 9.66], [8.072, 7.54, 9.437], [9.747, 3.645, 5.414], [7.304, 3.575, 8.507], [9.928, 2.061, 5.794], [6.218, 4.356, 12.57], [8.775, 7.678, 12.749], [4.35, 5.27, 8.823], [6.373, 3.944, 7.214], [0.606, 8.607, 12.426], [0.784, 9.171, 7.582], [3.167, 4.187, 8.704], [3.289, 7.141, 11.796], [0.631, 4.482, 12.308], [6.188, 0.344, 5.684], [8.029, 0.079, 7.53], [1.421, 7.861, 8.268], [0.166, 3.472, 11.154], [2.064, 2.247, 7.456], [4.922, 0.519, 8.037], [6.064, 0.577, 12.09], [10.311, 8.581, 6.445], [8.949, 4.845, 6.196], [3.718, 6.763, 8.903], [2.653, 7.27, 13.266], [6.558, 9.553, 12.389], [8.512, 4.54, 9.057], [4.165, 0.341, 9.455], [1.906, 10.106, 6.899], [2.13, 1.106, 6.322], [8.866, 1.155, 11.349], [5.07, 1.144, 6.537], [5.334, 5.141, 7.555], [3.185, 9.238, 15.489], [4.43, 8.251, 11.512], [3.335, 9.421, 9.36], [7.901, 5.932, 9.682], [7.746, 10.481, 5.924], [3.649, 1.097, 5.739], [9.071, 6.394, 5.691], [5.255, 4.763, 10.076], [4.011, 3.094, 11.952], [9.815, 1.931, 7.424], [0.899, 1.515, 5.324], [5.353, 1.052, 13.436], [9.45, 4.824, 7.753], [9.256, 0.728, 8.362], [8.181, 7.773, 7.851], [7.981, 8.925, 5.484], [3.99, 5.707, 11.984], [7.401, 1.52, 11.936], [8.751, 1.072, 5.207], [1.196, 7.852, 13.726], [6.755, 8.178, 10.142], [1.128, 3.133, 9.902], [1.774, 6.736, 21.215], [7.001, 9.172, 24.364], [8.744, 10.012, 19.045], [8.751, 6.588, 23.265], [5.249, 1.336, 23.262], [3.361, 5.548, 20.565], [5.249, 6.585, 23.266], [8.848, 1.48, 21.093], [6.855, 5.355, 20.588], [8.476, 9.295, 17.269], [7.551, 3.549, 15.191], [10.057, 8.706, 19.757], [1.748, 10.467, 24.733], [7.022, 9.99, 20.024], [0.004, 5.179, 22.786], [6.482, 5.962, 18.785], [0.0, 9.174, 24.365], [1.749, 6.586, 23.269], [10.496, 10.428, 22.781], [1.929, 1.291, 21.094], [4.449, 6.089, 16.575], [3.498, 10.424, 22.778], [0.0, 3.922, 24.367], [7.001, 2.449, 22.975], [1.747, 2.773, 24.79], [3.127, 4.802, 18.442], [2.763, 6.681, 17.48], [7.406, 1.325, 18.452], [1.985, 3.949, 20.558], [8.751, 8.023, 24.792], [9.968, 1.14, 18.806], [5.249, 10.464, 24.735], [6.916, 1.538, 20.423], [0.001, 7.705, 22.974], [5.505, 3.407, 15.407], [7.285, 3.497, 19.708], [8.748, 10.465, 24.739], [3.416, 2.452, 20.096], [8.751, 1.337, 23.264], [3.5, 9.172, 24.363], [0.258, 2.171, 20.452], [1.75, 8.026, 24.793], [7.663, 4.276, 17.027], [4.795, 4.085, 20.317], [7.002, 10.422, 22.779], [3.499, 7.698, 22.977], [5.222, 6.496, 21.182], [9.975, 3.772, 19.454], [8.21, 1.89, 15.986], [1.129, 4.174, 18.235], [10.499, 2.456, 22.972], [8.7, 2.846, 18.064], [8.63, 6.334, 20.982], [7.001, 7.699, 22.976], [8.747, 5.214, 24.736], [1.034, 4.547, 14.467], [1.765, 2.29, 18.703], [4.519, 2.163, 18.437], [5.25, 2.772, 24.789], [3.496, 5.172, 22.783], [10.472, 6.948, 20.427], [5.034, 1.382, 21.079], [6.997, 5.173, 22.781], [3.499, 2.449, 22.975], [5.248, 5.214, 24.739], [3.498, 3.921, 24.366], [8.751, 2.773, 24.792], [1.747, 1.338, 23.261], [0.627, 6.233, 18.685], [5.25, 8.024, 24.789], [7.0, 3.92, 24.364], [1.75, 5.216, 24.746], [3.43, 7.139, 19.258], [10.336, 3.334, 16.924], [9.219, 4.236, 14.218], [6.329, 6.94, 12.526], [8.959, 6.762, 16.682], [5.332, 4.201, 17.875], [4.541, 9.119, 20.501], [3.706, 2.441, 14.092], [3.068, 4.673, 14.282], [6.286, 0.079, 16.254], [2.886, 8.662, 16.99], [1.479, 5.334, 16.417], [0.334, 6.641, 14.322], [8.243, 5.576, 12.64], [4.445, 8.416, 14.885], [3.389, 0.351, 15.461], [7.148, 5.71, 14.752], [0.696, 0.865, 16.348], [1.491, 2.606, 14.572], [4.934, 6.157, 14.405]]}, "structure_after_r2SCAN": {"cell_angstrom": [10.5, 10.5, 30.0], "elements": "Si O Si Si Si O O O O Si O O Si O O O O O Si O O Si O O Si Si O Si O Si O O O O Si O O Si O Si O O O Si Si O Si Si Si O Si O O O Si O O O O O O O O Si O O O O O Si O O O Hf Hf Hf Hf Hf Hf O Hf O Hf O O O O O Hf Hf O O O O Hf O O O Hf O O O O O Hf O O O O Hf Hf Hf Hf O O O O O O O O Hf O Hf O O O Hf O O O O Hf O O O O Hf O Hf O O Hf O O O O O Ra Th Ra Th O Ra O O O Th O O O Ra O Th", "tags": "11110110001110111110001100100110001001000111100100111100011001000011011112122121111121212221122221111212121121221211221111211221112211222222122211111111111111111111", "positions_angstrom": [[9.563, 8.607, 11.713], [9.177, 10.153, 11.783], [6.029, 8.155, 11.71], [2.68, 7.918, 9.289], [8.864, 7.868, 6.366], [9.996, 2.097, 11.827], [2.138, 7.338, 10.699], [5.533, 2.681, 6.703], [7.373, 4.471, 6.063], [2.384, 2.802, 8.919], [1.478, 8.899, 14.748], [9.272, 4.049, 10.381], [4.869, 4.322, 11.63], [10.433, 10.126, 8.594], [5.193, 0.396, 10.674], [8.704, 1.267, 9.739], [9.379, 8.068, 10.174], [3.152, 1.572, 9.641], [8.029, 7.523, 9.441], [9.747, 3.645, 5.414], [7.304, 3.575, 8.507], [9.928, 2.061, 5.794], [6.214, 4.302, 12.545], [8.652, 7.655, 12.6], [4.35, 5.27, 8.823], [6.373, 3.944, 7.214], [0.539, 8.532, 12.352], [0.784, 9.171, 7.582], [3.167, 4.187, 8.704], [3.251, 7.082, 11.823], [0.484, 4.449, 12.342], [6.188, 0.344, 5.684], [8.029, 0.079, 7.53], [1.421, 7.861, 8.268], [0.119, 3.455, 11.152], [2.064, 2.247, 7.456], [4.922, 0.519, 8.037], [5.99, 0.534, 12.091], [10.311, 8.581, 6.445], [8.949, 4.845, 6.196], [3.718, 6.763, 8.903], [2.538, 7.174, 13.259], [6.494, 9.522, 12.421], [8.504, 4.543, 9.055], [4.15, 0.322, 9.446], [1.906, 10.106, 6.899], [2.13, 1.106, 6.322], [8.804, 1.13, 11.343], [5.07, 1.144, 6.537], [5.334, 5.141, 7.555], [2.948, 9.079, 15.566], [4.397, 8.192, 11.558], [3.313, 9.411, 9.364], [7.886, 5.923, 9.662], [7.746, 10.481, 5.924], [3.649, 1.097, 5.739], [9.071, 6.394, 5.691], [5.22, 4.742, 10.092], [3.952, 3.072, 11.987], [9.815, 1.931, 7.424], [0.899, 1.515, 5.324], [5.204, 1.0, 13.393], [9.45, 4.824, 7.753], [9.256, 0.728, 8.362], [8.181, 7.773, 7.851], [7.981, 8.925, 5.484], [3.95, 5.65, 12.023], [7.331, 1.472, 11.924], [8.751, 1.072, 5.207], [1.064, 7.752, 13.672], [6.716, 8.109, 10.205], [1.137, 3.12, 9.927], [1.159, 6.386, 21.378], [6.353, 8.859, 24.548], [8.056, 9.6, 19.03], [8.103, 6.275, 23.449], [4.6, 1.023, 23.446], [2.844, 5.311, 20.746], [4.6, 6.272, 23.45], [8.102, 1.025, 21.17], [6.237, 4.96, 20.809], [7.898, 8.874, 17.266], [7.347, 3.425, 15.326], [9.276, 8.184, 19.786], [1.099, 10.154, 24.917], [6.269, 9.683, 19.926], [-0.644, 4.866, 22.969], [5.916, 5.604, 18.997], [-0.648, 8.862, 24.548], [1.1, 6.273, 23.453], [9.848, 10.116, 22.964], [1.327, 1.008, 21.284], [4.227, 5.84, 16.645], [2.849, 10.111, 22.962], [-0.648, 3.61, 24.55], [6.352, 2.136, 23.158], [1.099, 2.46, 24.974], [2.741, 4.468, 18.43], [2.52, 6.4, 17.505], [7.022, 0.966, 18.366], [1.594, 3.705, 20.636], [8.102, 7.711, 24.975], [9.53, 0.56, 18.871], [4.6, 10.152, 24.919], [6.129, 1.191, 20.267], [-0.648, 7.392, 23.158], [5.288, 3.2, 15.458], [6.808, 3.171, 19.764], [8.099, 10.152, 24.923], [2.885, 2.123, 20.327], [8.102, 1.024, 23.448], [2.852, 8.859, 24.547], [-0.496, 1.42, 20.624], [1.101, 7.713, 24.977], [7.353, 4.018, 17.186], [4.289, 3.796, 20.53], [6.353, 10.109, 22.963], [2.85, 7.386, 23.161], [4.64, 6.215, 21.36], [9.584, 3.106, 19.729], [8.016, 1.737, 15.991], [0.756, 3.775, 18.58], [9.851, 2.144, 23.155], [8.323, 2.495, 18.178], [7.987, 5.952, 21.228], [6.352, 7.386, 23.159], [8.098, 4.902, 24.92], [0.845, 4.466, 14.596], [1.529, 1.9, 18.799], [4.41, 1.811, 18.849], [4.601, 2.46, 24.972], [2.847, 4.859, 22.967], [9.816, 6.531, 20.639], [4.416, 1.019, 21.297], [6.349, 4.86, 22.964], [2.85, 2.137, 23.159], [4.599, 4.901, 24.922], [2.85, 3.608, 24.55], [8.103, 2.46, 24.976], [1.098, 1.025, 23.444], [-0.169, 5.615, 19.003], [4.602, 7.711, 24.973], [6.351, 3.608, 24.548], [1.101, 4.903, 24.929], [2.78, 6.838, 19.365], [10.022, 3.067, 17.178], [9.116, 4.152, 14.432], [6.256, 6.905, 12.676], [8.847, 6.449, 16.898], [4.992, 3.873, 18.033], [3.868, 8.822, 20.779], [3.516, 2.338, 14.137], [2.9, 4.579, 14.354], [6.09, -0.147, 16.0], [2.527, 8.393, 16.99], [1.069, 5.317, 16.484], [0.141, 6.55, 14.189], [8.193, 5.534, 12.847], [4.251, 8.276, 14.996], [3.209, 0.186, 15.556], [6.976, 5.584, 14.855], [0.427, 0.66, 16.463], [1.328, 2.537, 14.69], [4.753, 6.058, 14.514]]}, "run_times": ["melt and quench of 2 cells with the learned potential PET-MAD, 64 runs (164 atoms): 2,146 to 8,077 s each on 4 vCPUs (AMD EPYC, Intel Xeon).", "r²SCAN relaxation, 128 runs (164 atoms): 296 to 2,464 s each on 16 vCPUs (AMD EPYC, Intel Xeon).", "HSE06 single point, 4 runs (164 atoms): 992 to 1,272 s each on 16 vCPUs (Intel Xeon)."]}